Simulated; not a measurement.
{"formula": "YPt3P", "space_group": "I4mm", "property": "orbital make-up of the electronic states", "method": {"name": "r²SCAN, with Löwdin's projections of the states", "program": "our DFT code", "known_error": "In our tests on 61 crystals, our DFT code and VASP agreed within 0.05 eV on a centre and 1 point on a share nine times in ten, but another choice of orbitals often changes a share by 10 to 60% of itself, and typically moves a centre by 0.1 eV, or by 0.3 for an early metal's d and 0.7 for a metal's p."}, "notes": ["Our DFT code projects the states on free atoms' orbitals, made orthogonal by Löwdin's method, and our own script averages over energy, so counts and shares are approximate.", "A shell's centre is the mean energy of the middle 80% of its filled states, over all its element's atoms, and its marks are the means around their 10% and 90% points. Its count includes its share of the bonds, so a formally empty shell has one too.", "Energies are from the Fermi level, and states are counted down to −12 eV, or −17 for Y 4d and P 3p. A shell may have gaps between its marks, so its centre is a mean and needn't be a level. Weight in a distant band can pull a mark far out, and the centre too.", "Densities of states are of both spins, and are converged to about 5%, except beside narrow peaks and in dips. Those at the Fermi level are averaged over about 0.1 eV, so beside a steep edge they take in its tail.", "The rest of the states lies in shells that aren't named, such as most elements' outer s, or in no orbital, as between the atoms. Most metals' empty p shells aren't projected on, so their neighbours' counts and shares take in part of that weight.", "The d shell of Y is wide enough to take in part of the neighbours' states, so its weight in the filled states and at the Fermi level can be too high.", "These states are calculated without spin–orbit coupling, which would split Pt 5d."], "structure": {"cell": {"a": 3.981, "c": 10.926}, "sites": [["Y", "2a", 0, 0, 0], ["Pt", "2a", 0, 0, 0.418], ["Pt", "4b", 0, 0.5, 0.2374], ["P", "2a", 0, 0, 0.6216]], "relaxed_in": "r²SCAN", "starting_structure": "a calculated one from the Alexandria database"}, "values": {"filled_shells": {"Y 4d": {"electrons_per_atom": 2.0, "centre_eV": -3.36, "lower_mark_eV": -7.9, "upper_mark_eV": -0.5}, "Pt 5d": {"electrons_per_atom": 8.9, "centre_eV": -4.04, "lower_mark_eV": -6.4, "upper_mark_eV": -2.0}, "P 3p": {"electrons_per_atom": 3.5, "centre_eV": -6.03, "lower_mark_eV": -8.0, "upper_mark_eV": -1.3}}, "states_at_the_fermi_level_per_eV_per_atom": 0.35, "mean_states_per_eV_per_atom_in_ranges_from_the_fermi_level": {"−1.5 to 0 eV": 0.38, "−0.3 to 0 eV": 0.36, "0 to 0.3 eV": 0.37, "0 to 1.5 eV": 0.45}, "shares_at_the_fermi_level_percent": {"Pt 5d": 47, "P 3p": 18, "Y 4d": 17, "the rest": 18}, "states_at_the_fermi_level_per_eV_per_atom_of_its_element": {"Y 4d": 0.31, "Pt 5d": 0.28, "P 3p": 0.31}}, "ground_state": {"method": "r²SCAN", "program": "our DFT code", "energy_above_hull_meV_per_atom": 0, "magnetic_order": "none"}, "notes_on_the_results": {"notes": ["Within 1.5 eV of the Fermi level the density of states, per eV and atom and averaged over about 0.1 eV, is highest (0.70) at +0.80 eV. Within 1.5 eV of the Fermi level it is lowest (0.28) at −1.30 eV."]}, "run_times": {"this_property": ["Our DFT code, r²SCAN single point with density of states (5 atoms, 10×10×10 k-mesh, 18×18×18 k-mesh for the density of states): 28 s on 16 vCPUs (Intel Xeon)."]}}